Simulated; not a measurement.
{"material": "amorphous In₇₆Si₂₄ oxide", "nominal_atomic_percent": {"In": 29.01, "O": 61.83, "Si": 9.16}, "how_its_cells_were_made": "The learned potential PET-MAD-S 1.6 cooled 6 melts of about 99 atoms (starting temperature 3400 to 4100 K) at 75 to 90 K/ps, with its pressure corrected to DFT's, to 45% of their starting temperature, and then to 300 K in a few ps. VASP, in r²SCAN+rVV10 without spin, then relaxed each glass's atoms and volume at 0 K. Springs kept the hot anions from pairing. So fast a quench leaves more disorder than a real glass has, and the composition may really crystallise or unmix.", "cell": "Number 5 of 6. One cell's values scatter about the glass's.", "atoms_in_the_cell": {"In": 28, "O": 60, "Si": 9}, "structure": {"method": "A learned potential's quench, last relaxed in r²SCAN+rVV10 by our DFT code.", "cubic_cell_side_angstrom": 10.646, "positions_angstrom": {"In": [[8.9, 0.35, 2.71], [7.64, 4.07, 3.45], [2.44, 0.8, 7.34], [4.17, 4.76, 3.83], [8.69, 7.42, 2.86], [5.68, 9.72, 6.05], [4.99, 1.85, 4.48], [8.06, 3.95, 6.95], [1.46, 2.09, 3.85], [6.19, 7.37, 8.49], [0.83, 5.3, 3.73], [1.36, 0.61, 0.64], [0.16, 9.16, 4.82], [3.01, 7.63, 6.2], [2.28, 4.74, 0.94], [8.57, 9.05, 10.45], [0.8, 8.58, 8.54], [6.04, 2.2, 1.32], [0.81, 8.29, 1.27], [9.96, 6.59, 6.49], [3.39, 7.7, 2.85], [9.77, 1.43, 8.7], [3.8, 9.39, 9.83], [9.34, 5.88, 10.12], [5.94, 6.24, 1.02], [3.99, 4.34, 7.4], [6.41, 0.55, 8.99], [9.94, 3.1, 1.32]], "O": [[0.93, 3.51, 5.18], [0.09, 9.61, 10.4], [9.12, 8.59, 6.03], [6.06, 5.46, 4.6], [10.06, 7.02, 8.55], [9.54, 7.45, 0.89], [9.19, 0.64, 4.72], [2.03, 9.18, 3.66], [1.64, 6.6, 2.09], [2.23, 3.91, 2.92], [1.52, 0.18, 5.4], [3.77, 6.56, 7.77], [5.3, 9.67, 8.13], [6.56, 2.61, 8.38], [5.64, 0.39, 2.34], [5.92, 5.05, 8.24], [4.16, 5.76, 1.95], [5.0, 1.55, 10.31], [2.03, 7.38, 9.81], [10.04, 9.19, 2.87], [2.73, 2.64, 0.47], [3.32, 5.0, 9.81], [4.05, 9.0, 4.86], [7.63, 10.62, 6.89], [10.09, 4.53, 7.0], [8.28, 4.29, 9.17], [7.66, 9.45, 1.75], [0.18, 4.74, 0.42], [0.99, 7.91, 6.39], [9.77, 4.09, 3.16], [7.93, 5.96, 6.25], [10.19, 6.78, 4.34], [2.65, 9.34, 7.87], [5.88, 7.58, 6.41], [1.98, 4.75, 7.22], [0.26, 1.32, 2.35], [4.13, 3.47, 5.49], [7.94, 8.68, 8.45], [8.23, 0.47, 9.9], [0.89, 2.24, 7.55], [10.13, 10.17, 7.81], [3.62, 2.5, 8.31], [5.3, 8.26, 2.13], [5.58, 3.27, 3.02], [7.26, 7.84, 4.28], [2.67, 0.62, 9.56], [7.5, 2.88, 5.19], [7.31, 6.89, 10.21], [4.61, 7.34, 10.0], [6.15, 4.05, 0.16], [2.6, 9.5, 0.99], [3.21, 0.95, 3.53], [5.78, 9.72, 0.01], [0.02, 1.95, 10.41], [3.95, 0.52, 5.88], [2.93, 6.35, 4.54], [7.62, 5.7, 2.16], [6.58, 0.63, 4.94], [8.07, 2.19, 1.96], [8.85, 2.02, 6.95]], "Si": [[8.01, 1.28, 5.67], [3.51, 2.03, 9.85], [8.74, 9.48, 7.29], [3.31, 6.52, 9.35], [6.0, 9.65, 1.62], [6.78, 6.71, 5.32], [2.94, 10.31, 4.58], [0.85, 3.7, 6.8], [6.65, 3.98, 9.27]]}}, "density": {"method": "The volume that VASP's r²SCAN+rVV10 gave after the learned potential's quench.", "known_error": "It was 4% from the measured density (root mean square) in 45 oxide glasses and dense films.", "g_per_cm3": 6.09}, "thermal_conductivity": {"method": "Calculated by the harmonic theory of Allen and Feldman, in r²SCAN+rVV10 without spin, by our plane-wave PAW DFT code. That relaxed the cell's atoms again at its volume, to 0.003 eV/Å, and found its force constants by perturbation theory, at 500 eV and Γ. They were interpolated to 4×4×4 wavevectors, with the long-ranged forces of the Born charges. A mode's diffusivity sums its couplings to the others by the heat flux, and we gave that sum's delta function a Gaussian's standard deviation of 1.1 meV, which is four spacings of the lower half of the modes. The modes have Bose–Einstein statistics, and the structure is frozen at every temperature. Anharmonicity, the long free paths of sound waves, any electrons' heat and a film's interfaces are left out.", "known_error": "It usually reads low, and it failed its check on films. For about 55 bulk oxide glasses at room temperature, it gave a median 0.8 of the measured value, and 0.65 to 1.1 for eight in ten. About a quarter of those were measured as diffusivities, which we multiplied by our own heat capacities. For 19 oxide and nitride films the median was 0.8 too, but that range was 0.5 to 1.6, and it predicted the changes between one laboratory's films no better than assuming none. In–Zn and In–Ga–Zn oxides read 0.45 to 0.75, and no oxide of Hf or Zr could be checked. Other temperatures are nearly unchecked, and the cold values can be much lower still, as Si₃N₄'s was at 100 K.", "at_300_k_w_per_m_k": 0.726, "along_x_y_and_z_at_300_k_w_per_m_k": [0.734, 0.732, 0.713], "by_temperature_w_per_m_k": {"100 K": 0.412, "150 K": 0.539, "200 K": 0.626, "250 K": 0.685, "300 K": 0.726, "400 K": 0.777, "500 K": 0.806, "600 K": 0.823}}, "dielectric_response": {"method": "Perturbation theory in r²SCAN+rVV10 by our DFT code, on a shifted 2×2×2 mesh, with the ions' part from the harmonic modes at Γ. One soft mode can dominate that part in a cell.", "known_error": "These weren't themselves checked against measurements. In 356 oxide cells both constants were a median 2% above those of a method in VASP, whose static constant erred by about 25% against measured oxides. That one was 1.6 to 1.8 times too high for five of nine films with much La or Zr, and only 0.4 to 0.6 of the four highest measured constants, those of Nb₂O₅, SrTa₂O₆, LaLuO₃ and a bismuth borate.", "electronic_dielectric_constant": 3.96, "static_dielectric_constant": 13.7, "mean_born_charges_e": {"In": 3.31, "O": -2.03, "Si": 3.26}}, "run_times": ["r²SCAN+rVV10 relaxation, perturbation theory with a field and Allen–Feldman sums in our DFT code (97 atoms): 462 s on 16 vCPUs (AMD EPYC)."]}